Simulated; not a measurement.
{"formula": "C22H24N4O8", "space_group": "P-1", "property": "refractive index and optical absorption", "method": {"name": "r²SCAN+rVV10 by independent particles, moved to HSE06's gap, without excitons, local fields, phonons or spin–orbit coupling", "program": "dft", "known_error": "In our tests on three crystals of molecules or rare-gas atoms the refractive index was 6 to 9% too high, partly because their relaxed cells are denser than the measured ones."}, "notes": ["Local fields, which are strong in a molecule or a molecular ion, would lower the index most along its bonds, and can halve the birefringence, though they hardly changed a carbonate's.", "The onsets rest on HSE06's gap, which is too narrow in such crystals, and leave out excitons, which lower a real edge and so take back much of that error, or reverse it. In our two tests, that gap lay 0.3 and 0.4 eV above the measured edge of absorption."], "caution": "Some of these results are doubtful; see the notes after them.", "values": {"refractive_index_at_long_wavelengths": 1.79, "electronic_permittivity": 3.2, "refractive_index_at_589_nm": 1.88, "refractive_index_at_589_nm_by_polarisation": {"at 45° from c": 1.56, "at 36° from b": 1.97, "at 50° from a": 2.07}, "birefringence_at_long_wavelengths": 0.395, "birefringence_at_589_nm": 0.512, "abbe_number": null, "onset_of_direct_absorption_at_1_per_μm_eV": 2.73, "onset_above_band_gap_eV": 0.29, "onset_of_direct_absorption_at_10_per_μm_eV": 3.3, "direct_absorption_at_589_nm_per_μm": 0, "efficiency_of_an_ideal_solar_cell_0.5_μm_thick_by_direct_absorption_percent": 7.6}, "structure": {"cell": {"a": 4.689, "b": 8.711, "c": 12.774, "alpha": 92.92, "beta": 91.44, "gamma": 102.37}, "sites": [["C", "2i", 0.0302, 0.002, 0.1699], ["C", "2i", 0.0798, 0.7627, 0.742], ["C", "2i", 0.103, 0.276, 0.3615], ["C", "2i", 0.1824, 0.7722, 0.0843], ["C", "2i", 0.2124, 0.9336, 0.0959], ["C", "2i", 0.2792, 0.268, 0.1236], ["C", "2i", 0.3313, 0.8365, 0.4036], ["C", "2i", 0.3496, 0.7066, 0.0124], ["C", "2i", 0.4149, 0.0331, 0.0361], ["C", "2i", 0.4517, 0.1978, 0.0472], ["C", "2i", 0.4209, 0.3789, 0.642], ["H", "2i", 0.0259, 0.6969, 0.1307], ["H", "2i", 0.1289, 0.6552, 0.7702], ["H", "2i", 0.2224, 0.8149, 0.3265], ["H", "2i", 0.1866, 0.8736, 0.4603], ["H", "2i", 0.2832, 0.8444, 0.7266], ["H", "2i", 0.228, 0.6087, 0.4535], ["H", "2i", 0.2386, 0.288, 0.6638], ["H", "2i", 0.3416, 0.4755, 0.6094], ["H", "2i", 0.3248, 0.5803, 0.0037], ["H", "2i", 0.4377, 0.579, 0.289], ["H", "2i", 0.5289, 0.9275, 0.3991], ["H", "2i", 0.466, 0.2789, 0.4912], ["O", "2i", 0.0391, 0.3802, 0.4218], ["O", "2i", 0.1528, 0.0794, 0.7785], ["O", "2i", 0.3119, 0.4104, 0.1395], ["O", "2i", 0.2954, 0.1985, 0.3781], ["N", "2i", 0.0727, 0.1656, 0.1775], ["N", "2i", 0.412, 0.6909, 0.4371]], "relaxed_in": "r²SCAN+rVV10", "starting_structure": "a measured one from the Crystallography Open Database"}, "ground_state": {"method": "r²SCAN+rVV10", "program": "dft", "energy_above_hull_meV_per_atom": 158, "magnetic_order": "none"}, "notes_on_the_results": {"notes": ["Every transition is moved up by 1.02 eV, which makes the least direct gap 2.45 eV, as in HSE06. That is also its band gap.", "The transition across r²SCAN+rVV10's least direct gap, at Γ, is forbidden or nearly so: its Kane energy 2|p|²/m is under 0.01 eV. No transition at that point up to 3.0 eV higher has a mean Kane energy of 1 eV.", "Some polarisation reaches 1 per μm at 2.53 eV, but from 3.08 to 3.26 eV none does, and only at 4.10 eV do they all. The first polarisation lies at 45° from b and the last at 15° from a, 87° apart. In between, the strongest absorption falls back to 0.00 per μm, at 3.18 eV.", "Up to 9 eV, the mean ε₂, smoothed by 0.1 eV, has 6 peaks, of which the lowest in energy and the most prominent are 3.0 at 3.5 eV, 2.4 at 4.4 eV, 2.5 at 6.7 eV and 2.7 at 7.8 eV.", "The mean index rises by 0.1136 from 656 to 486 nm, for an Abbe number of 7.7, which doesn't count, since the crystal absorbs at or near those wavelengths.", "Sunlight (AM1.5G) offers 6.9 mA/cm² above the band gap of 2.45 eV, of which a film 500 nm thick on a mirror, with no reflection at its front, absorbs 3.9. With only the radiative loss of a perfect absorber with that gap, a film's efficiency would be 7.6%.", "A weaker band lies below the main absorption, and the onset at 1 per μm may be either's.", "The remaining notes are on the crystal's structure and ground state.", "In our tests on crystals of molecules, so narrow a gap in r²SCAN+rVV10 was typically 25 to 40% narrower than HSE06's, which may itself be too narrow."]}, "run_times": {"this_property": ["HSE06 single point with band energies (58 atoms, 30 k-points, bands at 6 k-points): 48 s on 32 vCPUs (Intel Xeon).", "r²SCAN+rVV10 single point with independent-particle optics (58 atoms, 36 k-points, 221 bands, k·p interpolation between the k-points): 72 s on 16 vCPUs (Intel Xeon).", "r²SCAN+rVV10 single point with independent-particle optics (58 atoms, 36 k-points, 1 k-point for the optics, 68 empty bands): 24 s on 16 vCPUs (AMD EPYC).", "Together these used 51 vCPU-minutes."]}}